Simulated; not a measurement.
{"formula": "Sc4RuInGa2", "space_group": "R-3m", "property": "optical response and colour of a metal", "method": {"name": "r²SCAN", "program": "dft", "known_error": "In our tests on 21 metals, its reflectance near 633 nm missed the measured one by 4 percentage points in the median, but by 19 to 28 in copper, TiN and AuAl₂, and in an earlier test by 38 in VN."}, "notes": ["The spectrum is that of independent particles, without local fields or spin–orbit coupling. The free electrons' damping isn't calculated, but taken as 0.1 eV. The transitions between bands are smeared by 0.1 eV, and their lifetimes, which would smooth peaks and dips, are left out.", "A reflectance is a flat surface's at normal incidence, and the colour is that of its mirror reflection in daylight. They and ε are means over polarisations. The film is free-standing and has that mean ε, and the sunlight is AM1.5G. The sphere is far smaller than the wavelength, and a value for a range is a mean over photon energy. The dip is the lowest clear local minimum from 390 to 750 nm, and its place is only rough.", "The lowest plasmon is taken as the first energy at which ε₁ rises through zero with an ε₂ under 2, or under 5 if that zero is sharp. The strongest peak of energy loss can lie far higher. Over 8 eV ε₁ often grazes zero, so the plasmon can be many eV wide, and another zero could have counted. Its energy hasn't been tested against measurement."], "values": {"unscreened_plasma_energy_of_free_electrons_eV": 3.13, "polarisation_of_plasmon_and_onset": "none, as they are those of the mean ε", "lowest_plasmon_eV": 13.73, "interband_onset_eV": null, "reflectance_percent": {"450 nm": 52, "550 nm": 47, "633 nm": 47, "650 nm": 49}, "permittivity_at_633_nm": {"ε1": 3.4, "ε2": 16}, "dip_in_reflectance": {"wavelength_nm": 600, "reflectance_percent": 46}, "interband_ε2": {"0.5 eV": 48, "0.75 eV": 38, "1 eV": 39, "1.25 eV": 31, "1.5 eV": 24, "2 eV": 16, "3 eV": 18, "5 eV": 8.8}, "colour_CIELAB": {"L*": 74, "a*": 1, "b*": -4, "C*": 4}, "sunlight_absorbed_by_an_opaque_piece_percent": 45, "daylight_through_a_10_nm_film_percent": 25, "width_of_hyperbolic_range_eV": 0.0, "absorption_of_a_small_sphere_in_water_um2_per_um3": {"400 to 700 nm": 12, "700 to 1350 nm": 5.2}, "mean_interband_ε2_from_800_to_2500_nm": 36}, "structure": {"cell": {"a": 4.752, "c": 23.169}, "sites": [["Sc", "6c", 0, 0, 0.1174], ["Sc", "6c", 0, 0, 0.3702], ["Ru", "3a", 0, 0, 0], ["In", "3b", 0, 0, 0.5], ["Ga", "6c", 0, 0, 0.2499]], "relaxed_in": "r²SCAN", "starting_structure": "a calculated one from the Alexandria database"}, "ground_state": {"method": "r²SCAN", "program": "dft", "energy_above_hull_meV_per_atom": 57, "magnetic_order": "none"}, "notes_on_the_results": {"notes": ["The free electrons' plasma energy is 3.13 eV (3.1 across c and 3.2 along c). The mean ε₁ first rises through zero at 0.40 eV, but with an ε₂ of 54 that is too damped to count as a plasmon. The lowest zero that is sharp, or has little loss, is the plasmon at 13.73 eV.", "Up to 8 eV, the mean ε₂ of the transitions between bands has a local peak of 49 at 0.6 eV. It is already over 1 at 0.3 eV, the lowest energy that is looked at, so no onset is given. A clear window, in which it stays under 1 just above the plasmon, is looked for only where the plasmon lies under 5 eV.", "The absorption of a small sphere of it in water has no strong, clear peak between 0.5 and 5 eV, but rises to 61 μm² per μm³ by 5 eV. The sphere's plasmon needs ε₁ near −3.5 and a small ε₂.", "From 1.12 eV to 1.58 eV, ε₁ is negative for one polarisation and positive for another, and that is the widest of several such stretches. But to count as hyperbolic it has to be larger in size than ε₂ in both, and no such range is 0.05 eV wide. Within that stretch it comes nearest at 1.36 eV, where ε is −2.3 + 26i across c and 5.3 + 31i along c."]}, "run_times": {"this_property": ["r²SCAN single point with independent-particle optics (8 atoms, 500 k-points, 121 bands, k·p interpolation between the k-points): 91 s on 4 vCPUs (AMD EPYC)."]}}